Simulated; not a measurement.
{"formula": "InTe", "space_group": "R-3m", "property": "point defect", "of": {"defect": "Te vacancy"}, "method": {"name": "HSE06 supercell at one k-point, with the atoms held where r²SCAN+rVV10 left them after a search in PBEsol, and corrected for its size", "program": "VASP 6.6.1, with our DFT code for the band gap and the permittivities, and pydefect 0.10.1 for the correction", "known_error": "Seven anion vacancies' levels were 0.5 eV from measured ones on average."}, "notes": ["Charges from +2 to −4 were calculated, in a supercell of 48 atoms whose images lie 12.7 Å apart. There, at one mean-value k-point, away from Γ, VASP relaxed 20 defect structures with PBEsol, and then, with r²SCAN+rVV10, the best at each charge that the defect held. A relaxation stops, often at its first step in the second functional, once it is predicted to gain under 4 meV more in the first or 8 meV in the second, and that gain is counted. One that runs out of steps may have up to 50 meV left. The size correction (after Kumagai and Oba) uses a static permittivity of 8.7 to 11.7 by axis.", "Only the nearest neighbours are listed, so longer bonds may be left out.", "The remaining notes are on the crystal's structure and ground state.", "Without spin–orbit coupling, a narrow gap in r²SCAN+rVV10 of a compound of Sb, Te, Hg or Tl can be too wide as well as too narrow."], "caution": "Some of these results are doubtful; see the notes after them.", "values": {"host_band_gap_eV": 0.96, "stable_charges": [0, -1, -2], "transition_levels": [{"charges": "0/-1", "above_valence_band_eV": 0.63, "below_conduction_band_eV": 0.33}, {"charges": "-1/-2", "above_valence_band_eV": 0.7, "below_conduction_band_eV": 0.26}]}, "structure": {"cell": {"a": 4.317, "c": 26.71}, "sites": [["In", "6c", 0, 0, 0.052], ["Te", "6c", 0, 0, 0.2298]], "relaxed_in": "r²SCAN+rVV10", "starting_structure": "a calculated one from the Alexandria database"}, "ground_state": {"method": "r²SCAN+rVV10", "program": "our DFT code", "energy_above_hull_meV_per_atom": 0, "magnetic_order": "none"}, "notes_on_the_results": {"notes": ["VASP then ran HSE06 on three of the defect's structures and on the perfect cell, with the atoms held. Those are the states that were stable in r²SCAN or might become so, and the hybrid hasn't tested any other charge. The valence-band top is the perfect cell's highest level, moved by r²SCAN's step from its k-point to the true top, and the gap of 1.0 eV is HSE06's by our DFT code. These values leave out spin–orbit coupling, which narrows the ground state's gap by 0.10 eV.", "As the Fermi level rises through the gap, the defect's charge goes from 0 to −1, then −2. (0/−1) lies 0.63 eV above the valence-band top and 0.33 eV below the conduction-band bottom. (−1/−2) lies 0.70 eV above the valence-band top and 0.26 eV below the conduction-band bottom. No positive state was found to be stable in the gap.", "Counting from the valence-band top, the study from r²SCAN+rVV10's energies, in the same gap, has (0/−1) at 0.49 eV; (−1/−2) at 0.62 eV.", "At a charge of 0, its 3 nearest In (at first 2.85 Å away) move by up to 0.3 Å outwards and 0.5 Å inwards. At a charge of −1, with one unpaired electron and 48% of the atoms' spin on three In, its 3 nearest In (at first 2.85 Å away) move by 0.3 to 0.8 Å inwards. At a charge of −2, one In atom nearby moves 1.1 Å towards the site, and then has 3 In at 2.85 to 2.95 Å and 2 Te at 3.12 to 3.21 Å, while 2 other In atoms move 0.6 Å towards the site.", "That near the conduction-band bottom, and at so high a charge, (−1/−2) may not lie in the gap at all, given the error of the correction for the cell's size.", "The charge −1 is stable by only 0.03 eV, which is within this method's error, so it may not be stable at all."]}, "run_times": {"this_property": ["Our DFT code, r²SCAN single point, 2 runs (4 atoms): 5 s (81 k-points) and 7 s (338 k-points) on 4 vCPUs (AMD EPYC).", "Our DFT code, r²SCAN single point with band energies, 2 runs (4 atoms, 196 k-points): 7 s (bands at 9 k-points) and 9 s (bands at 88 k-points) on 4 vCPUs (AMD EPYC).", "Our DFT code, HSE06 single point with band energies (4 atoms, 100 k-points, bands at 2 k-points): 6.8 min on 16 vCPUs (AMD EPYC).", "Our DFT code, r²SCAN single point with band energies (4 atoms, 196 k-points, bands at 4 k-points): 7 s on 4 vCPUs (AMD EPYC).", "Our DFT code, r²SCAN DFPT Γ-point phonons, permittivity and Born charges with their ground state (4 atoms, 338 k-points, further k-points of its own for the field's response): 43 s on 16 vCPUs (AMD EPYC).", "pydefect, finite-size charge corrections, 23 runs: 2 to 3 s each on 4 vCPUs, summing to 53 s.", "Its runs, timed or not, include those on the perfect crystal, and the semilocal search for the defect's structures."]}}